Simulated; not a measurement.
{"formula": "Ca2MnGaO5", "space_group": "Ima2", "property": "vacancy", "of": {"defect": "Mn vacancy", "charge": 0}, "method": {"name": "r²SCAN+U (U = 1.7 eV on Mn) supercell, relaxed in a fixed cell", "program": "dft", "known_error": ""}, "notes": ["It is in a ferromagnetic supercell of 90 atoms that repeats every 11.3 Å.", "No start put an electron or a hole on a chosen atom, so a lower state in which one is trapped may have been missed.", "With a U, the energy of elemental Mn has a shift that is fitted to measured formation enthalpies.", "In the compound the chemical potential of Mn is at most its element's, and wherever it is lower, the vacancy costs less by as much.", "The remaining notes are on the crystal's structure and ground state.", "r²SCAN+U can choose the wrong magnetic order, or give one to a crystal that really has none."], "caution": "Some of these results are doubtful; see the notes after them.", "structure": {"cell": {"a": 14.937, "b": 5.555, "c": 5.318}, "sites": [["Ca", "8c", 0.1091, 0.0272, 0], ["Mn", "4a", 0, 0, 0.4882], ["Ga", "4b", 0.25, 0.5678, 0.031], ["O", "4b", 0.25, 0.6228, 0.3836], ["O", "8c", 0.0134, 0.7459, 0.2398], ["O", "8c", 0.1438, 0.0719, 0.4512]], "relaxed_in": "r²SCAN+U (U = 1.7 eV on Mn)", "starting_structure": "a calculated one from the Materials Project"}, "values": {"formation_energy_with_its_atom_put_in_its_element_eV": 4.29, "the_same_with_no_atom_moved_eV": 7.68, "element_as": "Mn's fitted energy", "change_of_net_moment_muB": -7.0}, "ground_state": {"method": "r²SCAN+U", "program": "dft", "energy_above_hull_meV_per_atom": 0, "magnetic_order": "ferromagnetic", "kind_of_order_is_decided_in_this_method": false}, "notes_on_the_results": {"notes": ["Relaxing moves the nearest atoms: 6 O by 0.13 to 0.26 Å outwards.", "One Mn lies 7.5 Å away, about as far as the supercell reaches, yet its bond to one O, which is 5.3 Å from the defect, goes from 2.19 to 1.96 Å. So the distortion may be that of the defect and its copies together, and a lone one's may differ. A learned potential (PET-OMat) gave DFT its first guess, and found no other low minimum by pushing the atoms around this vacancy. From the undistorted crystal, DFT reached the same energy.", "The remaining notes are on the crystal's structure and ground state.", "The gap depends on the magnetic order: on the k-points of the final runs in r²SCAN+U, an order with opposed spins at +12.6 meV per Mn has a gap of about 1.3 eV, where the given order has none.", "The crystal comes out as a metal with its U, which suits insulators: a U favours moments, and an order of charges or orbitals that would open a gap can be missed."]}, "run_times": {"this_property": ["The learned potential PET-OMat, relaxations of a supercell with a vacancy (89 atoms, 1 defect position): 59 s on 16 vCPUs (Intel Xeon).", "r²SCAN+U relaxation in a fixed cell, 3 runs (16 k-points, spin-polarised): from 3.3 min (89 atoms, 9 steps) to 5.4 min (89 atoms, 12 steps) on 16 vCPUs (AMD EPYC), summing to 13 min.", "r²SCAN+U single point, 2 runs (spin-polarised): 73 s (18 atoms, 625 k-points) and 2.3 min (89 atoms, 16 k-points) on 16 vCPUs (AMD EPYC).", "r²SCAN+U single point (18 atoms, 80 k-points, spin-polarised): 48 s on 4 vCPUs (AMD EPYC).", "r²SCAN+U single point (89 atoms, 5×5×5 k-mesh, spin-polarised): 9.3 min on 32 vCPUs (AMD EPYC).", "Together these used 9.6 vCPU-hours.", "Its runs, timed or not, include those on the perfect crystal, but not any shared ones behind its element's energy."]}}